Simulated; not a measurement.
{"series": "abstraction by a radical, as the site's atoms change (reaction: CH₃(g) + H* → CH₄(g); crystal: Si; face: (001)-2×1; cover of the other sites: H)", "what_changes": "the site's atoms", "about": "These values are gathered from the members' own records, and the series may have further members that aren't given here. A pair of members is compared in the methods that have both. The methods disagree on it if two put it in opposite orders, each by more than any stated margin, and it's otherwise too close to tell if one is within that margin. Signs are counted likewise. A percentage is null where the mean size is within the margin. Agreement between methods doesn't show that they're right.", "quantities": [{"quantity": "the barrier from the lowest earlier minimum on the surface to the saddle, in eV", "methods_and_checks": ["Plane-wave PAW DFT on slabs in VASP 6.6.1, with no zero-point terms. A learned potential proposed the structures, r²SCAN+rVV10 converged them, and any other method is a single point on those. This sort of step missed our check against measurements. Against 3 measured activation energies for an H atom to take hydrogen from silicon or diamond, with zero-point terms added and the lowest of our mechanisms for each, r²SCAN+rVV10 was off by 0.15 eV on average (131% of their mean size), and too low in each. Most of that error is diamond's, as silicon has almost no barrier. These checks, and any counts of repeated searches, are from calculations in our DFT code, another code. On our DFT code's structures for 81 cases, VASP's barriers and energies differed from that code's by a mean 0.016 eV in r²SCAN+rVV10 (1.4% of their mean size), by 0.009 eV or less in HSE06-D3(BJ) and RPBE (under 1%), and by 0.031 eV in rev-vdW-DF2 (3%). In the 38 quickest of 64 cases that were repeated whole, r²SCAN+rVV10's values differed by a median 0.013 eV (1%). But three of those searches ended with another path or site, and had values up to fourfold, or 1.5 eV, apart. RPBE has no dispersion term, so can put a state that dispersion binds, as it does a large adsorbed molecule, far too high. The methods' agreement is therefore also counted without it. A value “on a cluster” is a hybrid's on the slab, corrected to the named method on a cluster that is cut from it, and so isn't independent of that hybrid's."], "members": [{"member": "at a surface Ge atom next to Ge", "r²SCAN+rVV10": 0.04, "CCSD(T) on a cluster": 0.11, "HSE06-D3(BJ)": 0.05, "rev-vdW-DF2": -0.01, "RPBE": -0.07, "ωB97M-V on a cluster": 0.1}, {"member": "at a surface Ge atom next to Si", "r²SCAN+rVV10": 0.03, "CCSD(T) on a cluster": 0.12, "HSE06-D3(BJ)": 0.05, "rev-vdW-DF2": -0.02, "RPBE": -0.1, "ωB97M-V on a cluster": 0.11}, {"member": "at a surface Si atom", "r²SCAN+rVV10": 0.1, "CCSD(T) on a cluster": 0.23, "HSE06-D3(BJ)": 0.11, "rev-vdW-DF2": 0.02, "RPBE": 0.0, "ωB97M-V on a cluster": 0.21}], "agreement": {"margin": 0.03, "all methods but CCSD(T) on a cluster and RPBE and ωB97M-V on a cluster": {"on_each_member's_sign": {"agree": 0, "disagree": 0, "too_close_to_tell": 3}, "on_each_pair's_order": {"agree": 1, "disagree": 0, "too_close_to_tell": 2}}, "all methods": {"on_each_member's_sign": {"agree": 0, "disagree": 2, "too_close_to_tell": 1}, "on_each_pair's_order": {"agree": 1, "disagree": 0, "too_close_to_tell": 2}}, "HSE06-D3(BJ) against r²SCAN+rVV10": {"on_each_member's_sign": {"agree": 2, "disagree": 0, "too_close_to_tell": 1}, "on_each_pair's_order": {"agree": 2, "disagree": 0, "too_close_to_tell": 1}, "mean_difference": 0.0133, "mean_absolute_difference_as_percent_of_the_mean_size": 23.5, "mean_absolute_difference_in_changes_between_members_as_percent_of_their_mean_size": 14.3}, "rev-vdW-DF2 against r²SCAN+rVV10": {"on_each_member's_sign": {"agree": 0, "disagree": 0, "too_close_to_tell": 3}, "on_each_pair's_order": {"agree": 1, "disagree": 0, "too_close_to_tell": 2}, "mean_difference": -0.06, "mean_absolute_difference_as_percent_of_the_mean_size": 105.9, "mean_absolute_difference_in_changes_between_members_as_percent_of_their_mean_size": 42.9}, "CCSD(T) on a cluster against r²SCAN+rVV10": {"on_each_member's_sign": {"agree": 2, "disagree": 0, "too_close_to_tell": 1}, "on_each_pair's_order": {"agree": 2, "disagree": 0, "too_close_to_tell": 1}, "mean_difference": 0.0967, "mean_absolute_difference_as_percent_of_the_mean_size": 170.6, "mean_absolute_difference_in_changes_between_members_as_percent_of_their_mean_size": 85.7}, "RPBE against r²SCAN+rVV10": {"on_each_member's_sign": {"agree": 0, "disagree": 1, "too_close_to_tell": 2}, "on_each_pair's_order": {"agree": 2, "disagree": 0, "too_close_to_tell": 1}, "mean_difference": -0.113, "mean_absolute_difference_as_percent_of_the_mean_size": 200.0, "mean_absolute_difference_in_changes_between_members_as_percent_of_their_mean_size": 42.9}, "ωB97M-V on a cluster against r²SCAN+rVV10": {"on_each_member's_sign": {"agree": 2, "disagree": 0, "too_close_to_tell": 1}, "on_each_pair's_order": {"agree": 2, "disagree": 0, "too_close_to_tell": 1}, "mean_difference": 0.0833, "mean_absolute_difference_as_percent_of_the_mean_size": 147.1, "mean_absolute_difference_in_changes_between_members_as_percent_of_their_mean_size": 71.4}}}, {"quantity": "the largest rise on the whole way from the reactants to the products, any desorption included, in eV", "methods_and_checks": ["Plane-wave PAW DFT on slabs in VASP 6.6.1, with no zero-point terms. A learned potential proposed the structures, r²SCAN+rVV10 converged them, and any other method is a single point on those. This sort of step missed our check against measurements. Against 3 measured activation energies for an H atom to take hydrogen from silicon or diamond, with zero-point terms added and the lowest of our mechanisms for each, r²SCAN+rVV10 was off by 0.15 eV on average (131% of their mean size), and too low in each. Most of that error is diamond's, as silicon has almost no barrier. These checks, and any counts of repeated searches, are from calculations in our DFT code, another code. On our DFT code's structures for 81 cases, VASP's barriers and energies differed from that code's by a mean 0.016 eV in r²SCAN+rVV10 (1.4% of their mean size), by 0.009 eV or less in HSE06-D3(BJ) and RPBE (under 1%), and by 0.031 eV in rev-vdW-DF2 (3%). In the 38 quickest of 64 cases that were repeated whole, r²SCAN+rVV10's values differed by a median 0.013 eV (1%). But three of those searches ended with another path or site, and had values up to fourfold, or 1.5 eV, apart. RPBE has no dispersion term, so can put a state that dispersion binds, as it does a large adsorbed molecule, far too high. The methods' agreement is therefore also counted without it. A value “on a cluster” is a hybrid's on the slab, corrected to the named method on a cluster that is cut from it, and so isn't independent of that hybrid's."], "members": [{"member": "at a surface Ge atom next to Ge", "r²SCAN+rVV10": 0.11, "CCSD(T) on a cluster": 0.14, "HSE06-D3(BJ)": 0.16, "rev-vdW-DF2": 0.13, "RPBE": 0.12, "ωB97M-V on a cluster": 0.13}, {"member": "at a surface Ge atom next to Si", "r²SCAN+rVV10": 0.13, "CCSD(T) on a cluster": 0.15, "HSE06-D3(BJ)": 0.17, "rev-vdW-DF2": 0.14, "RPBE": 0.13, "ωB97M-V on a cluster": 0.15}, {"member": "at a surface Si atom", "r²SCAN+rVV10": 0.13, "CCSD(T) on a cluster": 0.23, "HSE06-D3(BJ)": 0.17, "rev-vdW-DF2": 0.14, "RPBE": 0.07, "ωB97M-V on a cluster": 0.21}], "agreement": {"margin": 0.03, "all methods but CCSD(T) on a cluster and RPBE and ωB97M-V on a cluster": {"on_each_member's_sign": {"agree": 3, "disagree": 0}, "on_each_pair's_order": {"agree": 0, "disagree": 0, "too_close_to_tell": 3}}, "all methods": {"on_each_member's_sign": {"agree": 3, "disagree": 0}, "on_each_pair's_order": {"agree": 0, "disagree": 2, "too_close_to_tell": 1}}, "HSE06-D3(BJ) against r²SCAN+rVV10": {"on_each_member's_sign": {"agree": 3, "disagree": 0}, "on_each_pair's_order": {"agree": 0, "disagree": 0, "too_close_to_tell": 3}, "mean_difference": 0.0433, "mean_absolute_difference_as_percent_of_the_mean_size": 35.1, "mean_absolute_difference_in_changes_between_members_as_percent_of_their_mean_size": null}, "rev-vdW-DF2 against r²SCAN+rVV10": {"on_each_member's_sign": {"agree": 3, "disagree": 0}, "on_each_pair's_order": {"agree": 0, "disagree": 0, "too_close_to_tell": 3}, "mean_difference": 0.0133, "mean_absolute_difference_as_percent_of_the_mean_size": 10.8, "mean_absolute_difference_in_changes_between_members_as_percent_of_their_mean_size": null}, "CCSD(T) on a cluster against r²SCAN+rVV10": {"on_each_member's_sign": {"agree": 3, "disagree": 0}, "on_each_pair's_order": {"agree": 0, "disagree": 0, "too_close_to_tell": 3}, "mean_difference": 0.05, "mean_absolute_difference_as_percent_of_the_mean_size": 40.5, "mean_absolute_difference_in_changes_between_members_as_percent_of_their_mean_size": null}, "RPBE against r²SCAN+rVV10": {"on_each_member's_sign": {"agree": 3, "disagree": 0}, "on_each_pair's_order": {"agree": 0, "disagree": 0, "too_close_to_tell": 3}, "mean_difference": -0.0167, "mean_absolute_difference_as_percent_of_the_mean_size": 18.9, "mean_absolute_difference_in_changes_between_members_as_percent_of_their_mean_size": null}, "ωB97M-V on a cluster against r²SCAN+rVV10": {"on_each_member's_sign": {"agree": 3, "disagree": 0}, "on_each_pair's_order": {"agree": 0, "disagree": 0, "too_close_to_tell": 3}, "mean_difference": 0.04, "mean_absolute_difference_as_percent_of_the_mean_size": 32.4, "mean_absolute_difference_in_changes_between_members_as_percent_of_their_mean_size": null}}}, {"quantity": "the saddle's energy from the gas, in eV", "methods_and_checks": ["Plane-wave PAW DFT on slabs in VASP 6.6.1, with no zero-point terms. A learned potential proposed the structures, r²SCAN+rVV10 converged them, and any other method is a single point on those. This sort of step missed our check against measurements. Against 3 measured activation energies for an H atom to take hydrogen from silicon or diamond, with zero-point terms added and the lowest of our mechanisms for each, r²SCAN+rVV10 was off by 0.15 eV on average (131% of their mean size), and too low in each. Most of that error is diamond's, as silicon has almost no barrier. These checks, and any counts of repeated searches, are from calculations in our DFT code, another code. On our DFT code's structures for 81 cases, VASP's barriers and energies differed from that code's by a mean 0.016 eV in r²SCAN+rVV10 (1.4% of their mean size), by 0.009 eV or less in HSE06-D3(BJ) and RPBE (under 1%), and by 0.031 eV in rev-vdW-DF2 (3%). In the 38 quickest of 64 cases that were repeated whole, r²SCAN+rVV10's values differed by a median 0.013 eV (1%). But three of those searches ended with another path or site, and had values up to fourfold, or 1.5 eV, apart. RPBE has no dispersion term, so can put a state that dispersion binds, as it does a large adsorbed molecule, far too high. The methods' agreement is therefore also counted without it. A value “on a cluster” is a hybrid's on the slab, corrected to the named method on a cluster that is cut from it, and so isn't independent of that hybrid's."], "members": [{"member": "at a surface Ge atom next to Ge", "r²SCAN+rVV10": -0.09, "CCSD(T) on a cluster": -0.03, "HSE06-D3(BJ)": -0.12, "rev-vdW-DF2": -0.16, "RPBE": 0.06, "ωB97M-V on a cluster": -0.05}, {"member": "at a surface Ge atom next to Si", "r²SCAN+rVV10": -0.08, "CCSD(T) on a cluster": -0.02, "HSE06-D3(BJ)": -0.11, "rev-vdW-DF2": -0.16, "RPBE": 0.04, "ωB97M-V on a cluster": -0.04}, {"member": "at a surface Si atom", "r²SCAN+rVV10": -0.02, "CCSD(T) on a cluster": 0.08, "HSE06-D3(BJ)": -0.05, "rev-vdW-DF2": -0.12, "RPBE": 0.07, "ωB97M-V on a cluster": 0.06}], "agreement": {"margin": 0.03, "all methods but CCSD(T) on a cluster and RPBE and ωB97M-V on a cluster": {"on_each_member's_sign": {"agree": 2, "disagree": 0, "too_close_to_tell": 1}, "on_each_pair's_order": {"agree": 2, "disagree": 0, "too_close_to_tell": 1}}, "all methods": {"on_each_member's_sign": {"agree": 0, "disagree": 3}, "on_each_pair's_order": {"agree": 0, "disagree": 0, "too_close_to_tell": 3}}, "HSE06-D3(BJ) against r²SCAN+rVV10": {"on_each_member's_sign": {"agree": 2, "disagree": 0, "too_close_to_tell": 1}, "on_each_pair's_order": {"agree": 2, "disagree": 0, "too_close_to_tell": 1}, "mean_difference": -0.03, "mean_absolute_difference_as_percent_of_the_mean_size": 47.4, "mean_absolute_difference_in_changes_between_members_as_percent_of_their_mean_size": 0.0}, "rev-vdW-DF2 against r²SCAN+rVV10": {"on_each_member's_sign": {"agree": 2, "disagree": 0, "too_close_to_tell": 1}, "on_each_pair's_order": {"agree": 2, "disagree": 0, "too_close_to_tell": 1}, "mean_difference": -0.0833, "mean_absolute_difference_as_percent_of_the_mean_size": 131.6, "mean_absolute_difference_in_changes_between_members_as_percent_of_their_mean_size": 42.9}, "CCSD(T) on a cluster against r²SCAN+rVV10": {"on_each_member's_sign": {"agree": 0, "disagree": 0, "too_close_to_tell": 3}, "on_each_pair's_order": {"agree": 2, "disagree": 0, "too_close_to_tell": 1}, "mean_difference": 0.0733, "mean_absolute_difference_as_percent_of_the_mean_size": 115.8, "mean_absolute_difference_in_changes_between_members_as_percent_of_their_mean_size": 57.1}, "RPBE against r²SCAN+rVV10": {"on_each_member's_sign": {"agree": 0, "disagree": 2, "too_close_to_tell": 1}, "on_each_pair's_order": {"agree": 0, "disagree": 0, "too_close_to_tell": 3}, "mean_difference": 0.12, "mean_absolute_difference_as_percent_of_the_mean_size": 189.5, "mean_absolute_difference_in_changes_between_members_as_percent_of_their_mean_size": 85.7}, "ωB97M-V on a cluster against r²SCAN+rVV10": {"on_each_member's_sign": {"agree": 2, "disagree": 0, "too_close_to_tell": 1}, "on_each_pair's_order": {"agree": 2, "disagree": 0, "too_close_to_tell": 1}, "mean_difference": 0.0533, "mean_absolute_difference_as_percent_of_the_mean_size": 84.2, "mean_absolute_difference_in_changes_between_members_as_percent_of_their_mean_size": 57.1}}}, {"quantity": "the adsorption energy, in eV", "methods_and_checks": ["Plane-wave PAW DFT on slabs in VASP 6.6.1, with no zero-point terms. A learned potential proposed the structures, r²SCAN+rVV10 converged them, and any other method is a single point on those. This sort of step missed our check against measurements. Against 3 measured activation energies for an H atom to take hydrogen from silicon or diamond, with zero-point terms added and the lowest of our mechanisms for each, r²SCAN+rVV10 was off by 0.15 eV on average (131% of their mean size), and too low in each. Most of that error is diamond's, as silicon has almost no barrier. These checks, and any counts of repeated searches, are from calculations in our DFT code, another code. On our DFT code's structures for 81 cases, VASP's barriers and energies differed from that code's by a mean 0.016 eV in r²SCAN+rVV10 (1.4% of their mean size), by 0.009 eV or less in HSE06-D3(BJ) and RPBE (under 1%), and by 0.031 eV in rev-vdW-DF2 (3%). In the 38 quickest of 64 cases that were repeated whole, r²SCAN+rVV10's values differed by a median 0.013 eV (1%). But three of those searches ended with another path or site, and had values up to fourfold, or 1.5 eV, apart. RPBE has no dispersion term, so can put a state that dispersion binds, as it does a large adsorbed molecule, far too high. The methods' agreement is therefore also counted without it. A value “on a cluster” is a hybrid's on the slab, corrected to the named method on a cluster that is cut from it, and so isn't independent of that hybrid's."], "members": [{"member": "at a surface Ge atom next to Ge", "r²SCAN+rVV10": -0.12, "CCSD(T) on a cluster": -0.13, "HSE06-D3(BJ)": -0.16, "rev-vdW-DF2": -0.14, "RPBE": 0.12, "ωB97M-V on a cluster": -0.15}, {"member": "at a surface Ge atom next to Si", "r²SCAN+rVV10": -0.11, "CCSD(T) on a cluster": -0.14, "HSE06-D3(BJ)": -0.16, "rev-vdW-DF2": -0.14, "RPBE": 0.13, "ωB97M-V on a cluster": -0.15}, {"member": "at a surface Si atom", "r²SCAN+rVV10": -0.12, "CCSD(T) on a cluster": -0.14, "HSE06-D3(BJ)": -0.16, "rev-vdW-DF2": -0.14, "RPBE": 0.07, "ωB97M-V on a cluster": -0.15}], "agreement": {"margin": 0.03, "all methods but CCSD(T) on a cluster and RPBE and ωB97M-V on a cluster": {"on_each_member's_sign": {"agree": 3, "disagree": 0}, "on_each_pair's_order": {"agree": 0, "disagree": 0, "too_close_to_tell": 3}}, "all methods": {"on_each_member's_sign": {"agree": 0, "disagree": 3}, "on_each_pair's_order": {"agree": 0, "disagree": 0, "too_close_to_tell": 3}}, "HSE06-D3(BJ) against r²SCAN+rVV10": {"on_each_member's_sign": {"agree": 3, "disagree": 0}, "on_each_pair's_order": {"agree": 0, "disagree": 0, "too_close_to_tell": 3}, "mean_difference": -0.0433, "mean_absolute_difference_as_percent_of_the_mean_size": 37.1, "mean_absolute_difference_in_changes_between_members_as_percent_of_their_mean_size": null}, "rev-vdW-DF2 against r²SCAN+rVV10": {"on_each_member's_sign": {"agree": 3, "disagree": 0}, "on_each_pair's_order": {"agree": 0, "disagree": 0, "too_close_to_tell": 3}, "mean_difference": -0.0233, "mean_absolute_difference_as_percent_of_the_mean_size": 20.0, "mean_absolute_difference_in_changes_between_members_as_percent_of_their_mean_size": null}, "CCSD(T) on a cluster against r²SCAN+rVV10": {"on_each_member's_sign": {"agree": 3, "disagree": 0}, "on_each_pair's_order": {"agree": 0, "disagree": 0, "too_close_to_tell": 3}, "mean_difference": -0.02, "mean_absolute_difference_as_percent_of_the_mean_size": 17.1, "mean_absolute_difference_in_changes_between_members_as_percent_of_their_mean_size": null}, "RPBE against r²SCAN+rVV10": {"on_each_member's_sign": {"agree": 0, "disagree": 3}, "on_each_pair's_order": {"agree": 0, "disagree": 0, "too_close_to_tell": 3}, "mean_difference": 0.223, "mean_absolute_difference_as_percent_of_the_mean_size": 191.4, "mean_absolute_difference_in_changes_between_members_as_percent_of_their_mean_size": null}, "ωB97M-V on a cluster against r²SCAN+rVV10": {"on_each_member's_sign": {"agree": 3, "disagree": 0}, "on_each_pair's_order": {"agree": 0, "disagree": 0, "too_close_to_tell": 3}, "mean_difference": -0.0333, "mean_absolute_difference_as_percent_of_the_mean_size": 28.6, "mean_absolute_difference_in_changes_between_members_as_percent_of_their_mean_size": null}}}, {"quantity": "the reaction energy, in eV", "methods_and_checks": ["Plane-wave PAW DFT on slabs in VASP 6.6.1, with no zero-point terms. A learned potential proposed the structures, r²SCAN+rVV10 converged them, and any other method is a single point on those. This sort of step missed our check against measurements. Against 3 measured activation energies for an H atom to take hydrogen from silicon or diamond, with zero-point terms added and the lowest of our mechanisms for each, r²SCAN+rVV10 was off by 0.15 eV on average (131% of their mean size), and too low in each. Most of that error is diamond's, as silicon has almost no barrier. These checks, and any counts of repeated searches, are from calculations in our DFT code, another code. On our DFT code's structures for 81 cases, VASP's barriers and energies differed from that code's by a mean 0.016 eV in r²SCAN+rVV10 (1.4% of their mean size), by 0.009 eV or less in HSE06-D3(BJ) and RPBE (under 1%), and by 0.031 eV in rev-vdW-DF2 (3%). In the 38 quickest of 64 cases that were repeated whole, r²SCAN+rVV10's values differed by a median 0.013 eV (1%). But three of those searches ended with another path or site, and had values up to fourfold, or 1.5 eV, apart. RPBE has no dispersion term, so can put a state that dispersion binds, as it does a large adsorbed molecule, far too high. The methods' agreement is therefore also counted without it. A value “on a cluster” is a hybrid's on the slab, corrected to the named method on a cluster that is cut from it, and so isn't independent of that hybrid's."], "members": [{"member": "at a surface Ge atom next to Ge", "r²SCAN+rVV10": -1.46, "CCSD(T) on a cluster": -1.48, "HSE06-D3(BJ)": -1.56, "rev-vdW-DF2": -1.62, "RPBE": -1.63, "ωB97M-V on a cluster": -1.57}, {"member": "at a surface Ge atom next to Si", "r²SCAN+rVV10": -1.46, "CCSD(T) on a cluster": -1.49, "HSE06-D3(BJ)": -1.57, "rev-vdW-DF2": -1.62, "RPBE": -1.62, "ωB97M-V on a cluster": -1.58}, {"member": "at a surface Si atom", "r²SCAN+rVV10": -1.17, "CCSD(T) on a cluster": -1.2, "HSE06-D3(BJ)": -1.3, "rev-vdW-DF2": -1.3, "RPBE": -1.3, "ωB97M-V on a cluster": -1.22}], "agreement": {"margin": 0.03, "all methods but CCSD(T) on a cluster and RPBE and ωB97M-V on a cluster": {"on_each_member's_sign": {"agree": 3, "disagree": 0}, "on_each_pair's_order": {"agree": 2, "disagree": 0, "too_close_to_tell": 1}}, "all methods": {"on_each_member's_sign": {"agree": 3, "disagree": 0}, "on_each_pair's_order": {"agree": 2, "disagree": 0, "too_close_to_tell": 1}}, "HSE06-D3(BJ) against r²SCAN+rVV10": {"on_each_member's_sign": {"agree": 3, "disagree": 0}, "on_each_pair's_order": {"agree": 2, "disagree": 0, "too_close_to_tell": 1}, "mean_difference": -0.113, "mean_absolute_difference_as_percent_of_the_mean_size": 8.3, "mean_absolute_difference_in_changes_between_members_as_percent_of_their_mean_size": 10.3}, "rev-vdW-DF2 against r²SCAN+rVV10": {"on_each_member's_sign": {"agree": 3, "disagree": 0}, "on_each_pair's_order": {"agree": 2, "disagree": 0, "too_close_to_tell": 1}, "mean_difference": -0.15, "mean_absolute_difference_as_percent_of_the_mean_size": 11.0, "mean_absolute_difference_in_changes_between_members_as_percent_of_their_mean_size": 10.3}, "CCSD(T) on a cluster against r²SCAN+rVV10": {"on_each_member's_sign": {"agree": 3, "disagree": 0}, "on_each_pair's_order": {"agree": 2, "disagree": 0, "too_close_to_tell": 1}, "mean_difference": -0.0267, "mean_absolute_difference_as_percent_of_the_mean_size": 2.0, "mean_absolute_difference_in_changes_between_members_as_percent_of_their_mean_size": 3.4}, "RPBE against r²SCAN+rVV10": {"on_each_member's_sign": {"agree": 3, "disagree": 0}, "on_each_pair's_order": {"agree": 2, "disagree": 0, "too_close_to_tell": 1}, "mean_difference": -0.153, "mean_absolute_difference_as_percent_of_the_mean_size": 11.2, "mean_absolute_difference_in_changes_between_members_as_percent_of_their_mean_size": 13.8}, "ωB97M-V on a cluster against r²SCAN+rVV10": {"on_each_member's_sign": {"agree": 3, "disagree": 0}, "on_each_pair's_order": {"agree": 2, "disagree": 0, "too_close_to_tell": 1}, "mean_difference": -0.0933, "mean_absolute_difference_as_percent_of_the_mean_size": 6.8, "mean_absolute_difference_in_changes_between_members_as_percent_of_their_mean_size": 24.1}}}]}